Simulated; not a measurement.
{"property": "capture of carriers at a defect's level", "host": "α-quartz SiO₂", "formula": "SiO2", "space_group": "P3_221", "defect": "Al on a site of Si next to F on a site of O", "symbol": "Al_Si–F_O", "level": "(0/-1)", "series": ["Capture at the levels of Al_Si–F_O in α-quartz SiO₂", "Capture at the (0/-1) level of Al_Si in α-quartz SiO₂, alone and with a neighbouring defect", "Capture at the (0/-1) level of F_O in α-quartz SiO₂, alone and with a neighbouring defect"], "method": "Every value is calculated by DFT, and not measured, in our plane-wave PAW DFT code. Each is under its method's name: the screened hybrid HSE06; DD-r²SCAN, which is r²SCAN with a share of 1/ε∞ = 0.417 of unscreened exact exchange; the middle-range hybrid HISS; or plain r²SCAN, whose gap is too narrow. The cell has 144 sites, on r²SCAN's lattice, with one mean-value k-point and smooth cutoffs centred on 510 eV (HSE06 and HISS) and 570 eV (DD-r²SCAN and r²SCAN). Each charge's start came from a search of many sites, shapes and spins in r²SCAN and HSE06, on an earlier build. HSE06 relaxed those starts. To find two states that a downhill path joins, one charge's structure is then given the other charge and relaxed. Each method relaxed both states at those spins, and followed each along the line through the minima, with closed shells kept unpolarised. Lower electronic states were searched for at both minima's structures, and not at the other points. The points take a looser SCF tolerance than the default, which moved a test's energy by under 0.2 meV. Where the carrier leaves its orbital on the defect, the difference of the two curves is extended as a straight line. Levels have Kumagai and Oba's correction (Phys. Rev. B 89, 195205), and count from that method's own band edges. The ions beyond the cell are added, as a second vibration that a point charge displaces, to the relaxation energies, Huang–Rhys factors, light, barriers and cross-sections. Cross-sections follow Alkauskas, Yan and Van de Walle (Phys. Rev. B 90, 075202), on each method's anharmonic curves. All take HSE06's electron–phonon coupling with the bands within 26 meV of the edge, uncorrected for the cell's charge, and a point charge's Sommerfeld factor at HSE06's harmonic mean mass. That analysis is by our own code. There is no spin–orbit coupling, dispersion term, vibrational entropy or narrowing of the gap by vibrations.", "lab_check": {"result": "This kind missed most of the marks that were set before it was compared with measurements. Only its levels passed. The figures are HSE06's, mostly for Si, Ge and GaN, and no gate oxide or silicon nitride was checked.", "levels": "Passed in HSE06 and DD-r²SCAN, and missed in the other two. 55 of 57 were found, and missed by 0.13 eV on average (10% of the gap), and by up to 0.67. DD-r²SCAN's missed by 0.13, HISS's by 0.18 and r²SCAN's by 0.28. Differences within a host missed by 0.14 eV, which is 90% of their mean size, though those over 0.2 eV had the right sign in 93% of pairs. The only three in oxides (Ga₂O₃ and ZnO) were all about 0.4 eV too shallow (34 to 71% of their depth). HSE06's gaps of GaN and AlN are 8% too narrow, and the other hybrids' 5 to 16% too wide. Oxides' gaps may be further off.", "relaxation_energies": "Missed. 20 were too large by 0.17 eV on average (53% of the measured mean), as an offset and not a factor, and the other hybrids' were larger still. In GaN about 0.07 eV of that comes from how the measured ones are defined. Changes within a host were good to 28%, and those over 0.1 eV had the right sign in 96% of pairs. Ten phonon energies were 37% too low, largely as they leave out the ions beyond the cell.", "light": "Missed. All 16 energies were too low, by 0.45 eV on average (17%; DD-r²SCAN's missed by 12% and HISS's by 11%) and by up to 1.3 in ZnO, though changes over 0.2 eV within a host all had the right sign. Ten widths in GaN were within 11% on average, but their order was unreliable.", "cross_sections": "Missed badly. 30 of 44 got a value. The 16 that release under three times their relaxation energy were off by a median factor of 10, and by up to 10⁵. The other 14 were off by a median factor of about 6,000, and by up to 10¹⁰ or more, nearly all too low, as were all 7 at attractive centres.", "barriers": "Missed. The cross-sections' own had a value for only 11, which missed by 0.02 eV on average, or as much as their size. Of the 16 classical barriers on the curves, 8 were under 0.1 eV, and the rest were 0.12 to 2.3 eV. So a high barrier or a small cross-section here doesn't show that the real capture is slow."}, "known_error": "A random sample, of 69 levels of 25 defects, was repeated in HSE06 in a cell about twice as large, at one k-point. In gaps over 2 eV the levels moved by 0.3% of the gap on average, the relaxation energies by 1.5% of their mean and the barriers by 5% of theirs. In narrower gaps those were 1.3%, 7% and 27%, the last mostly in a few cases. Cross-sections typically moved under twofold, but at worst by over 10⁵ (in Ge). By the later, fuller set of those repeats, about one in nine distances between the minima, and one in seven Huang–Rhys factors, moved by 10% or more. Searching 26 crossings in all coordinates changed their barriers by about 20% of their mean, and lowered 5 by over 0.1 eV. In a small cell, VASP's HSE06 repeated 172 sums of the two relaxation energies to 0.3% of their mean in the wider gaps, and to 0.5% in the narrower. In one more it ended in another electronic state, and was 55% higher. A barrier that rests on an extended curve is rough. Searching 61 defects again, with three times the random moves, found a lower state at 7 of their 183 stable charges (4%).", "definitions": "Q is the mass-weighted distance along the straight line from the higher charge's minimum (x = 0) to the lower's (x = 1). A charge's relaxation energy is its energy at the other's structure above its own minimum. Its phonon energy is from the cell's curvature along Q about that minimum, and its Huang–Rhys factor counts the phonons in its relaxation. A barrier on the curves is the least classical energy at which the two states meet, with the carrier at its band's edge. Tunnelling or a crossing off the line can make a real activation energy far lower, and a repulsive centre's field adds to it. Marcus's is (released − λ)²/4λ, for the mean relaxation energy λ, where the two are within twofold. A capture is inverted if it releases more than the final charge's relaxation energy. Light's energies are vertical ones, between the level and that band's edge. They're given where they lie in the gap and both charges keep the carrier on the defect, and don't show that it glows. A width is at half height, for a Gaussian. It takes one vibration along the line for all those in the cell, and so is narrower than they would give wherever soft and stiff ones both take part. A cross-section is for direct capture by many phonons alone, into one final structure, and is the coefficient over √(3kT/m), with the density-of-states mass. It leaves out capture through excited or hydrogen-like states, other vibrations, Auger capture and light, so a real one can be far larger. The carrier is taken to be in its band, though many oxides trap holes by themselves. A host's atom between the sites, with an empty site beside it, has sometimes just swung aside by about 1 Å, with its bonds whole. A small v is a vacancy.", "notes_with_values_in_HSE06_unless_they_name_another_method": ["Some of these results are doubtful; see the notes after them."], "band_gap_eV": {"HSE06": 7.82, "DD-r²SCAN": 10.58, "HISS": 8.97, "r²SCAN": 6.61}, "level_above_valence_band_eV": {"HSE06": 7.36, "DD-r²SCAN": 9.23, "HISS": 8.23, "r²SCAN": 6.37}, "distance_between_the_minima_u½Å": {"HSE06": 5.35, "DD-r²SCAN": 5.49, "HISS": 5.53, "r²SCAN": 5.41}, "longest_move_of_an_atom_Å": {"HSE06": 0.71, "DD-r²SCAN": 0.7, "HISS": 0.71, "r²SCAN": 0.73}, "part_of_each_relaxation_energy_from_ions_beyond_the_cell_eV": 0.33, "states": [{"charge": 0, "net_spin_μB": 0, "structure_in_HSE06": "One F lies on a 2-fold site of O, with 1 Si at 1.66 Å and 1 Al at 1.87 Å. One Al lies on a 4-fold site of Si, with 3 O at 1.68 to 1.70 Å and 1 F at 1.87 Å. Those two atoms are 1.87 Å apart.", "relaxation_energy_eV": {"HSE06": 3.71, "DD-r²SCAN": 4.03, "HISS": 3.98, "r²SCAN": 3.63}, "phonon_energy_meV": {"HSE06": 36, "DD-r²SCAN": 38, "HISS": 37, "r²SCAN": 36}, "Huang_Rhys_factor": {"HSE06": 95.0, "DD-r²SCAN": 100.0, "HISS": 100.0, "r²SCAN": 93.0}}, {"charge": -1, "net_spin_μB": 1, "structure_in_HSE06": "One F lies 0.73 Å from a 2-fold site of O, with 1 Al at 1.76 Å, 1 Si at 2.08 Å and 2 O at 2.63 to 2.69 Å. One Al lies on a 4-fold site of Si, with 3 O at 1.72 to 1.73 Å and 1 F at 1.76 Å. Those two atoms are 1.76 Å apart.", "relaxation_is_a_rough_one_from_an_extended_curve_in": "HSE06, DD-r²SCAN, HISS and r²SCAN", "relaxation_energy_eV": {"HSE06": 3.32, "DD-r²SCAN": 3.99, "HISS": 3.93, "r²SCAN": 3.38}, "phonon_energy_meV": {"HSE06": 34, "DD-r²SCAN": 35, "HISS": 35, "r²SCAN": 33}, "Huang_Rhys_factor": {"HSE06": 90.0, "DD-r²SCAN": 110.0, "HISS": 110.0, "r²SCAN": 94.0}}], "electron_capture": {"reaction": "Al_Si–F_O(0) + e⁻ → Al_Si–F_O(-1)", "centre": "neutral", "energy_released_eV": {"HSE06": 0.47, "DD-r²SCAN": 1.35, "HISS": 0.74, "r²SCAN": 0.24}, "barrier_rests_on_an_extended_curve_in": "HSE06, DD-r²SCAN, HISS and r²SCAN", "Marcus's_barrier_eV": {"HSE06": 0.66, "DD-r²SCAN": 0.44, "HISS": 0.65, "r²SCAN": 0.76}, "absorbed_light_that_frees_the_carrier_eV": {"HSE06": 4.18, "DD-r²SCAN": 5.39, "HISS": 4.72, "r²SCAN": 3.87}, "direct_multiphonon_cross_section_at_300_K_cm²": {"HSE06": "under 1e-24", "DD-r²SCAN": 2.6e-21, "HISS": "under 1e-24", "r²SCAN": "under 1e-24"}, "in_HSE06": {"coupling_eV_per_u½Å": 0.11, "coupling_taken_at": "Al_Si–F_O(-1)", "Sommerfeld_factor_at_300_K": 1.0}}, "hole_capture": {"reaction": "Al_Si–F_O(-1) + h⁺ → Al_Si–F_O(0)", "centre": "attractive", "energy_released_eV": {"HSE06": 7.36, "DD-r²SCAN": 9.23, "HISS": 8.23, "r²SCAN": 6.37}, "barrier_on_the_curves_eV": {"DD-r²SCAN": "over 2.5", "HISS": "over 2.5"}, "Marcus's_barrier_eV": {"HSE06": 1.05, "DD-r²SCAN": 1.7, "HISS": 1.16, "r²SCAN": 0.58}, "emitted_light_eV": {"HSE06": 3.65, "DD-r²SCAN": 5.19, "HISS": 4.26, "r²SCAN": 2.74}, "its_width_at_0_K_eV": {"HSE06": 0.79, "DD-r²SCAN": 0.82, "HISS": 0.81, "r²SCAN": 0.76}, "doubts_on_the_cross_section": "An attractive centre often captures much faster through its hydrogen-like states.", "direct_multiphonon_cross_section_at_300_K_cm²": {"HSE06": "under 1e-24", "DD-r²SCAN": "under 1e-24", "HISS": "under 1e-24", "r²SCAN": 4.3e-23}, "in_HSE06": {"coupling_eV_per_u½Å": 0.019, "coupling_taken_at": "Al_Si–F_O(-1)", "Sommerfeld_factor_at_300_K": 63.0}}, "agreement_between_methods": {"the_level_lies": {"in the gap's upper half": "HSE06, DD-r²SCAN, HISS and r²SCAN"}, "the_lower_barrier_on_the_curves_is": {"the electron's": "HSE06, DD-r²SCAN, HISS and r²SCAN"}, "the_electron's_capture_is": {"not inverted": "HSE06, DD-r²SCAN, HISS and r²SCAN"}, "the_hole's_capture_is": {"inverted": "HSE06, DD-r²SCAN, HISS and r²SCAN"}, "range_of_λ_among_the_hybrids_as_percent_of_its_mean": 13}, "atoms_in_HSE06": {"orbital_that_takes_the_carrier": "By Löwdin's projections at x = 0.5 and one k-point, which can make like atoms differ, it has 44% on Si1 (mostly s), 10% on Al1 (mostly p), 9% on O6 (mostly p) and 9% on F1 (mostly p), and 5% on the half of the atoms that is furthest from the defect.", "columns": "atom | place at x = 0, in Å from the defect's middle | move to x = 1, in Å | moments at x = 0 and 1, in μB | Bader charges likewise", "nearest_atoms": ["F1 | -0.53 -0.66 -0.39 | -0.58 0.21 0.35 | 0.00 0.13 | -0.90 -0.92", "Al1 | 0.53 0.66 0.39 | -0.23 -0.12 -0.07 | 0.00 0.08 | 2.59 2.59", "Si1 | -0.54 -1.84 -1.56 | 0.20 0.12 0.06 | 0.00 0.50 | 3.35 2.60", "O1 | 1.41 -0.15 1.57 | -0.13 -0.03 -0.04 | 0.00 0.01 | -1.68 -1.68", "O2 | -0.60 1.76 0.99 | 0.09 0.15 -0.04 | 0.00 0.00 | -1.68 -1.68", "O3 | 1.40 1.14 -0.99 | -0.10 -0.02 0.02 | 0.00 0.03 | -1.68 -1.69", "O4 | -1.01 -3.14 -0.79 | 0.05 0.08 -0.01 | 0.00 0.04 | -1.67 -1.68", "O5 | -1.54 -1.28 -2.65 | 0.09 0.07 0.06 | 0.00 0.03 | -1.67 -1.68", "O6 | 0.95 -1.93 -2.08 | -0.04 -0.37 -0.33 | 0.00 0.11 | -1.67 -1.68", "O7 | 2.01 -2.59 -4.38 | 0.18 0.10 -0.24 | 0.00 0.00 | -1.68 -1.68"]}, "curves_in_HSE06": {"columns": "x | Q in u½Å | the cell's energy in eV above its own minimum, of Al_Si–F_O(0) | of Al_Si–F_O(-1). Brackets mark a point that the curve leaves out, as one charge's electrons are changing their state there or before it, and a dash one that wasn't obtained.", "points": ["-0.66 | -3.53 | 2.661 | (3.597)", "-0.51 | -2.72 | 1.440 | (2.400)", "-0.35 | -1.87 | 0.626 | (1.605)", "-0.18 | -0.98 | 0.161 | (1.151)", "0.00 | 0.00 | 0.000 | (0.987)", "0.17 | 0.89 | 0.119 | (1.062)", "0.33 | 1.78 | 0.453 | (1.148)", "0.50 | 2.67 | 0.973 | 0.874", "0.67 | 3.57 | 1.650 | 0.434", "0.83 | 4.46 | 2.458 | 0.113", "1.00 | 5.35 | 3.378 | 0.000", "1.19 | 6.35 | 4.517 | 0.143", "1.59 | 8.51 | 7.285 | 1.391", "1.81 | 9.70 | 8.955 | 2.587"]}, "host_crystal": {"primitive_cell_Å": ["4.9192 0.0000 0.0000", "-2.4596 4.2602 0.0000", "0.0000 0.0000 5.4160"], "supercell_matrix": [[-2, 1, 0], [-2, -3, 0], [2, 1, 2]], "nearest_image_Å": 13, "means_over_directions_in_r²SCAN": {"optical_permittivity": 2.4, "static_permittivity": 4.5, "mean_longitudinal_optical_phonon_meV": 124}, "masses_of_one_band_and_valley_in_HSE06": {"electron": {"density_of_states": 0.49, "harmonic_mean": 0.49}, "hole": {"density_of_states": 4.2, "harmonic_mean": 3.0}}}, "notes_on_the_results": {"notes_with_values_in_HSE06_unless_they_name_another_method": ["This Al_Si–F_O(0) lies 0.03 eV above the lowest that was found at that charge. The level between the two charges' lowest states is at 7.39 eV from the valence band's edge.", "Al_Si–F_O(-1) is never the lowest charge (a negative U), by at least 0.66 eV: 0 and -2 are equal at 6.73 eV from the valence band's edge.", "In HSE06, DD-r²SCAN, HISS and r²SCAN an atom moves by over 0.6 Å, so one straight vibration describes the change only roughly.", "In HISS the bound on the hole's barrier holds only on this straight line. Two parabolas with the mean relaxation energy would cross at under half that height, so a bent path may be far lower.", "A level that involves a strongly relaxed state can depend on the cell. "]}, "run_times": ["HSE06 relaxation and search for lower electronic states in our DFT code, 3 runs (144 atoms): 17 to 27 s each on one H100.", "HSE06 in our DFT code: both charges' relaxations, the points of both curves, and the searches for lower electronic states (144 atoms): 138 s on one H100.", "HSE06 relaxation of the perfect supercell, and band edges in the primitive cell, in our DFT code (144 atoms): 15 s on one H200.", "HSE06 electron–phonon couplings with the band edges in our DFT code (144 atoms): 79 s on one H100.", "DD-r²SCAN in our DFT code: both charges' relaxations, the points of both curves, and the searches for lower electronic states (144 atoms): 208 s on one H100.", "DD-r²SCAN relaxation of the perfect supercell, and band edges in the primitive cell, in our DFT code (144 atoms): 16 s on one H200.", "HISS in our DFT code: both charges' relaxations, the points of both curves, and the searches for lower electronic states (144 atoms): 283 s on one H100.", "HISS relaxation of the perfect supercell, and band edges in the primitive cell, in our DFT code (144 atoms): 24 s on one H200.", "r²SCAN in our DFT code: both charges' relaxations, the points of both curves, and the searches for lower electronic states (144 atoms): 687 s on 32 vCPUs (Intel Xeon 6975P-C).", "r²SCAN relaxation of the perfect supercell, and band edges in the primitive cell, in our DFT code (144 atoms): 10 s on 32 vCPUs (AMD EPYC)."]}